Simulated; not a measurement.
{"material": "amorphous Dy₀.₇La₀.₃O₁.₅ on 4H-SiC", "family": "amorphous insulators on GaN and silicon carbide", "design": {"channel": "4H-SiC", "host": "Dy", "guest": "La", "share": 0.3, "nitrogen": 0}, "what": "one periodic stack of amorphous Dy₀.₇La₀.₃O₁.₅ and 4H-SiC(0001), with two interfaces", "formula": "Dy25La11C120H24O66Si120", "method": "Quenched from the melt with the learned potential PET-MAD, and partly relaxed in r²SCAN (our DFT code) with the channel's inner planes held. The barriers use this stack's line-up, HSE06 edges for the channel, and dielectric-dependent PBE0 edges for the vibrating glass. The channel is two mirrored halves, whose backs are capped with hydrogen and face each other across a gap.", "check_against_measurements": {"summary": "Barriers for holes were compared with 18 photoemission values from three groups, mostly of simple oxides on GaN. A change of insulator within one group's values was 0.63 eV off, against 1.03 eV for predicting no change, but among the metal oxides alone it was hardly better than predicting no change. Barriers for electrons failed the same check (1.6 eV off, no better than no change), and oxynitrides, the interface's own dipole and the other properties are unchecked.", "properties": {"barrier for holes": {"bar": "missed, with an error in a change of 0.63 eV, where 0.5 was allowed and predicting no change gives 1.03", "least_change_taken_as_resolved": "0.65 eV"}}, "failed": {"barrier for electrons": "an error in a change of 1.63 eV, against a bar of 0.50 and 1.60 for predicting no change"}}, "known_limit": "Against 12 measured cases on GaN and SiC, ten of this method's conduction edges were within about 0.8 eV, as often high as low. MgO's was about 3 eV too low, and that of an oxide of Al and Ti 1.5 eV too high. So a change in the barrier for electrons between insulators was no better than predicting none. Where our DFT code holds a lanthanide's 4f shell in the core, it uses pslibrary's PAW files with an added f projector. That projector was set by agreement with VASP, so a repeat in VASP isn't wholly independent.", "caveats": ["The learned potential treated Dy as Y. DFT has Dy with its 4f shell in the core, so the edges leave out any 4f levels.", "By our own rule, a cell is partly crystallised if its cations' strongest Bragg peak is over half a perfect crystal's. Glassy ones have 0.15 to 0.4 of it, and some lie between.", "The hybrid's gaps of these glasses can miss those of real films by about 2 eV either way. Silica's is 9.9 eV against a measured 8.9 (Afanas'ev and Stesmans, 2000), and MgO's barriers on GaN are 2.3 eV for holes and 0.1 for electrons, against a measured 1.2 and 2.8 (Supardan and colleagues, 2019)."], "caution": "Some of these results are doubtful; see the notes after them.", "quench_ps": 13.8, "partly_crystallised": false, "strongest_bragg_peak_of_the_cations": 0.471, "barriers_ev": {"electrons": 0.316, "holes": 2.018}, "r2scan_gap_at_one_k_point_ev": 0.944, "largest_force_left_ev_angstrom": 0.045, "structure_from_learned_potential": {"lattice_angstrom": [[9.228, 5.328, 0.0], [-9.228, 5.328, 0.0], [0.0, 0.0, 45.924]], "sites_fractional": [["Si", 0.0005, 0.5005, 0.5986], ["Si", 0.1658, 0.8388, 0.5973], ["Si", 0.9969, 0.0028, 0.5959], ["Si", 0.1647, 0.3331, 0.598], ["Si", 0.3347, 0.6683, 0.5978], ["Si", 0.3342, 0.1694, 0.5986], ["Si", 0.4981, 0.4977, 0.5961], ["Si", 0.67, 0.8349, 0.5962], ["Si", 0.5005, 0.0049, 0.5986], ["Si", 0.6678, 0.3383, 0.597], ["Si", 0.8353, 0.6684, 0.5921], ["Si", 0.8297, 0.1628, 0.5964], ["C", 0.1667, 0.6692, 0.5844], ["C", 0.3337, 0.0027, 0.5838], ["C", 0.1678, 0.1689, 0.5835], ["C", 0.3319, 0.5006, 0.5833], ["C", 0.5007, 0.8361, 0.5841], ["C", 0.4993, 0.3331, 0.5828], ["C", 0.6654, 0.6655, 0.5823], ["C", 0.8319, 0.0002, 0.5814], ["C", 0.6657, 0.1692, 0.5833], ["C", 0.8365, 0.5012, 0.5826], ["C", 0.0007, 0.8368, 0.5821], ["C", 0.9985, 0.3334, 0.5837], ["Si", 0.1668, 0.667, 0.5427], ["Si", 0.3337, 0.0007, 0.5426], ["Si", 0.1673, 0.1676, 0.5424], ["Si", 0.3327, 0.4998, 0.5423], ["Si", 0.4999, 0.8342, 0.5426], ["Si", 0.4992, 0.3325, 0.5421], ["Si", 0.6664, 0.6663, 0.5413], ["Si", 0.833, 0.0003, 0.5414], ["Si", 0.666, 0.1668, 0.5423], ["Si", 0.8341, 0.4999, 0.5416], ["Si", 0.0003, 0.8339, 0.5413], ["Si", 0.9999, 0.3334, 0.5425], ["C", 0.1667, 0.5, 0.5283], ["C", 0.3333, 0.8333, 0.5283], ["C", 0.1667, 1.0, 0.5283], ["C", 0.3333, 0.3333, 0.5283], ["C", 0.5, 0.6667, 0.5283], ["C", 0.5, 0.1667, 0.5283], ["C", 0.6667, 0.5, 0.5283], ["C", 0.8333, 0.8333, 0.5283], ["C", 0.6667, 1.0, 0.5283], ["C", 0.8333, 0.3333, 0.5283], ["C", 0.0, 0.6667, 0.5283], ["C", 0.0, 0.1667, 0.5283], ["Si", 0.1667, 0.5, 0.4871], ["Si", 0.3333, 0.8333, 0.4871], ["Si", 0.1667, 1.0, 0.4871], ["Si", 0.3333, 0.3333, 0.4871], ["Si", 0.5, 0.6667, 0.4871], ["Si", 0.5, 0.1667, 0.4871], ["Si", 0.6667, 0.5, 0.4871], ["Si", 0.8333, 0.8333, 0.4871], ["Si", 0.6667, 1.0, 0.4871], ["Si", 0.8333, 0.3333, 0.4871], ["Si", 0.0, 0.6667, 0.4871], ["Si", 0.0, 0.1667, 0.4871], ["C", 0.1667, 0.6667, 0.4733], ["C", 0.3333, 0.0, 0.4733], ["C", 0.1667, 0.1667, 0.4733], ["C", 0.3333, 0.5, 0.4733], ["C", 0.5, 0.8333, 0.4733], ["C", 0.5, 0.3333, 0.4733], ["C", 0.6667, 0.6667, 0.4733], ["C", 0.8333, 0.0, 0.4733], ["C", 0.6667, 0.1667, 0.4733], ["C", 0.8333, 0.5, 0.4733], ["C", 0.0, 0.8333, 0.4733], ["C", 0.0, 0.3333, 0.4733], ["Si", 0.1667, 0.6667, 0.4322], ["Si", 0.3333, 0.0, 0.4322], ["Si", 0.1667, 0.1667, 0.4322], ["Si", 0.3333, 0.5, 0.4322], ["Si", 0.5, 0.8333, 0.4322], ["Si", 0.5, 0.3333, 0.4322], ["Si", 0.6667, 0.6667, 0.4322], ["Si", 0.8333, 0.0, 0.4322], ["Si", 0.6667, 0.1667, 0.4322], ["Si", 0.8333, 0.5, 0.4322], ["Si", 0.0, 0.8333, 0.4322], ["Si", 0.0, 0.3333, 0.4322], ["C", 1.0, 0.5, 0.4187], ["C", 0.1667, 0.8333, 0.4187], ["C", 0.0, 0.0, 0.4187], ["C", 0.1667, 0.3333, 0.4187], ["C", 0.3333, 0.6667, 0.4187], ["C", 0.3333, 0.1667, 0.4187], ["C", 0.5, 0.5, 0.4187], ["C", 0.6667, 0.8333, 0.4187], ["C", 0.5, 1.0, 0.4187], ["C", 0.6667, 0.3333, 0.4187], ["C", 0.8333, 0.6667, 0.4187], ["C", 0.8333, 0.1667, 0.4187], ["Si", 1.0, 0.5, 0.3774], ["Si", 0.1667, 0.8333, 0.3774], ["Si", 0.0, 0.0, 0.3774], ["Si", 0.1667, 0.3333, 0.3774], ["Si", 0.3333, 0.6667, 0.3774], ["Si", 0.3333, 0.1667, 0.3774], ["Si", 0.5, 0.5, 0.3774], ["Si", 0.6667, 0.8333, 0.3774], ["Si", 0.5, 1.0, 0.3774], ["Si", 0.6667, 0.3333, 0.3774], ["Si", 0.8333, 0.6667, 0.3774], ["Si", 0.8333, 0.1667, 0.3774], ["C", 0.1667, 0.6667, 0.3637], ["C", 0.3333, 0.0, 0.3637], ["C", 0.1667, 0.1667, 0.3637], ["C", 0.3333, 0.5, 0.3637], ["C", 0.5, 0.8333, 0.3637], ["C", 0.5, 0.3333, 0.3637], ["C", 0.6667, 0.6667, 0.3637], ["C", 0.8333, 0.0, 0.3637], ["C", 0.6667, 0.1667, 0.3637], ["C", 0.8333, 0.5, 0.3637], ["C", 0.0, 0.8333, 0.3637], ["C", 0.0, 0.3333, 0.3637], ["H", 0.1667, 0.6667, 0.3404], ["H", 0.3333, 0.0, 0.3404], ["H", 0.1667, 0.1667, 0.3404], ["H", 0.3333, 0.5, 0.3404], ["H", 0.5, 0.8333, 0.3404], ["H", 0.5, 0.3333, 0.3404], ["H", 0.6667, 0.6667, 0.3404], ["H", 0.8333, 0.0, 0.3404], ["H", 0.6667, 0.1667, 0.3404], ["H", 0.8333, 0.5, 0.3404], ["H", 0.0, 0.8333, 0.3404], ["H", 0.0, 0.3333, 0.3404], ["Si", 0.0041, 0.5093, 0.9995], ["Si", 0.178, 0.8386, 0.0002], ["Si", 0.0012, 0.9964, 0.9986], ["Si", 0.1582, 0.3286, 0.0005], ["Si", 0.3326, 0.6659, 0.9986], ["Si", 0.3296, 0.1694, 0.0005], ["Si", 0.4986, 0.5021, 0.0001], ["Si", 0.6677, 0.8366, 0.997], ["Si", 0.5024, 0.0074, 0.0001], ["Si", 0.6681, 0.3382, 0.9988], ["Si", 0.8305, 0.6685, 0.0007], ["Si", 0.8331, 0.1762, 0.9992], ["C", 0.1711, 0.67, 0.0139], ["C", 0.3369, 0.0063, 0.0143], ["C", 0.1621, 0.1646, 0.014], ["C", 0.3293, 0.498, 0.0129], ["C", 0.5007, 0.8357, 0.0119], ["C", 0.5005, 0.336, 0.0132], ["C", 0.6649, 0.6708, 0.0134], ["C", 0.8348, 0.004, 0.0111], ["C", 0.6675, 0.1722, 0.0136], ["C", 0.8335, 0.5028, 0.0133], ["C", 0.0034, 0.8331, 0.013], ["C", 0.9986, 0.3389, 0.0138], ["Si", 0.1676, 0.6671, 0.0548], ["Si", 0.334, 0.0011, 0.0551], ["Si", 0.1654, 0.1659, 0.0549], ["Si", 0.3324, 0.4997, 0.0545], ["Si", 0.5002, 0.8335, 0.054], ["Si", 0.5004, 0.3338, 0.0546], ["Si", 0.6662, 0.6678, 0.0546], ["Si", 0.8335, 0.0006, 0.0538], ["Si", 0.6669, 0.1679, 0.0547], ["Si", 0.8332, 0.5001, 0.0546], ["Si", 0.0008, 0.8335, 0.0545], ["Si", 0.9996, 0.3344, 0.0548], ["C", 0.1667, 0.5, 0.0684], ["C", 0.3333, 0.8333, 0.0684], ["C", 0.1667, 1.0, 0.0684], ["C", 0.3333, 0.3333, 0.0684], ["C", 0.5, 0.6667, 0.0684], ["C", 0.5, 0.1667, 0.0684], ["C", 0.6667, 0.5, 0.0684], ["C", 0.8333, 0.8333, 0.0684], ["C", 0.6667, 1.0, 0.0684], ["C", 0.8333, 0.3333, 0.0684], ["C", 0.0, 0.6667, 0.0684], ["C", 0.0, 0.1667, 0.0684], ["Si", 0.1667, 0.5, 0.1097], ["Si", 0.3333, 0.8333, 0.1097], ["Si", 0.1667, 1.0, 0.1097], ["Si", 0.3333, 0.3333, 0.1097], ["Si", 0.5, 0.6667, 0.1097], ["Si", 0.5, 0.1667, 0.1097], ["Si", 0.6667, 0.5, 0.1097], ["Si", 0.8333, 0.8333, 0.1097], ["Si", 0.6667, 1.0, 0.1097], ["Si", 0.8333, 0.3333, 0.1097], ["Si", 0.0, 0.6667, 0.1097], ["Si", 0.0, 0.1667, 0.1097], ["C", 0.1667, 0.6667, 0.1234], ["C", 0.3333, 0.0, 0.1234], ["C", 0.1667, 0.1667, 0.1234], ["C", 0.3333, 0.5, 0.1234], ["C", 0.5, 0.8333, 0.1234], ["C", 0.5, 0.3333, 0.1234], ["C", 0.6667, 0.6667, 0.1234], ["C", 0.8333, 0.0, 0.1234], ["C", 0.6667, 0.1667, 0.1234], ["C", 0.8333, 0.5, 0.1234], ["C", 0.0, 0.8333, 0.1234], ["C", 0.0, 0.3333, 0.1234], ["Si", 0.1667, 0.6667, 0.1645], ["Si", 0.3333, 0.0, 0.1645], ["Si", 0.1667, 0.1667, 0.1645], ["Si", 0.3333, 0.5, 0.1645], ["Si", 0.5, 0.8333, 0.1645], ["Si", 0.5, 0.3333, 0.1645], ["Si", 0.6667, 0.6667, 0.1645], ["Si", 0.8333, 0.0, 0.1645], ["Si", 0.6667, 0.1667, 0.1645], ["Si", 0.8333, 0.5, 0.1645], ["Si", 0.0, 0.8333, 0.1645], ["Si", 0.0, 0.3333, 0.1645], ["C", 1.0, 0.5, 0.1781], ["C", 0.1667, 0.8333, 0.1781], ["C", 0.0, 0.0, 0.1781], ["C", 0.1667, 0.3333, 0.1781], ["C", 0.3333, 0.6667, 0.1781], ["C", 0.3333, 0.1667, 0.1781], ["C", 0.5, 0.5, 0.1781], ["C", 0.6667, 0.8333, 0.1781], ["C", 0.5, 1.0, 0.1781], ["C", 0.6667, 0.3333, 0.1781], ["C", 0.8333, 0.6667, 0.1781], ["C", 0.8333, 0.1667, 0.1781], ["Si", 1.0, 0.5, 0.2193], ["Si", 0.1667, 0.8333, 0.2193], ["Si", 0.0, 0.0, 0.2193], ["Si", 0.1667, 0.3333, 0.2193], ["Si", 0.3333, 0.6667, 0.2193], ["Si", 0.3333, 0.1667, 0.2193], ["Si", 0.5, 0.5, 0.2193], ["Si", 0.6667, 0.8333, 0.2193], ["Si", 0.5, 1.0, 0.2193], ["Si", 0.6667, 0.3333, 0.2193], ["Si", 0.8333, 0.6667, 0.2193], ["Si", 0.8333, 0.1667, 0.2193], ["C", 0.1667, 0.6667, 0.233], ["C", 0.3333, 0.0, 0.233], ["C", 0.1667, 0.1667, 0.233], ["C", 0.3333, 0.5, 0.233], ["C", 0.5, 0.8333, 0.233], ["C", 0.5, 0.3333, 0.233], ["C", 0.6667, 0.6667, 0.233], ["C", 0.8333, 0.0, 0.233], ["C", 0.6667, 0.1667, 0.233], ["C", 0.8333, 0.5, 0.233], ["C", 0.0, 0.8333, 0.233], ["C", 0.0, 0.3333, 0.233], ["H", 0.1667, 0.6667, 0.2563], ["H", 0.3333, 0.0, 0.2563], ["H", 0.1667, 0.1667, 0.2563], ["H", 0.3333, 0.5, 0.2563], ["H", 0.5, 0.8333, 0.2563], ["H", 0.5, 0.3333, 0.2563], ["H", 0.6667, 0.6667, 0.2563], ["H", 0.8333, 0.0, 0.2563], ["H", 0.6667, 0.1667, 0.2563], ["H", 0.8333, 0.5, 0.2563], ["H", 0.0, 0.8333, 0.2563], ["H", 0.0, 0.3333, 0.2563], ["La", 0.1902, 0.7176, 0.6685], ["O", 0.1184, 0.0761, 0.8163], ["Dy", 0.0931, 0.8851, 0.7905], ["O", 0.9858, 0.2616, 0.828], ["O", 0.4582, 0.1965, 0.853], ["O", 0.7859, 0.0471, 0.773], ["Dy", 0.33, 0.9314, 0.7322], ["O", 0.3343, 0.6599, 0.9625], ["O", 0.6744, 0.3605, 0.6317], ["O", 0.8282, 0.5785, 0.9136], ["Dy", 0.717, 0.6052, 0.8134], ["La", 0.6524, 0.1266, 0.8635], ["O", 0.739, 0.9593, 0.7078], ["O", 0.835, 0.1977, 0.9636], ["Dy", 0.6557, 0.6174, 0.9306], ["Dy", 0.1357, 0.0227, 0.6632], ["O", 0.5006, 0.4989, 0.6314], ["O", 0.5656, 0.7327, 0.807], ["O", 0.0687, 0.1426, 0.6959], ["La", 0.4703, 0.1819, 0.9337], ["O", 0.4256, 0.8596, 0.8389], ["Dy", 0.2135, 0.3118, 0.8157], ["O", 0.8215, 0.6733, 0.9653], ["Dy", 0.7462, 0.1463, 0.7315], ["O", 0.9441, 0.8146, 0.6854], ["O", 0.545, 0.0973, 0.7509], ["Dy", 0.9153, 0.9221, 0.7226], ["O", 0.0004, 0.9798, 0.9621], ["O", 0.8369, 0.2184, 0.9013], ["O", 0.0116, 0.5283, 0.9641], ["Dy", 0.8799, 0.0142, 0.8139], ["O", 0.3385, 0.0948, 0.696], ["O", 0.0342, 0.5182, 0.8908], ["O", 0.6658, 0.836, 0.9604], ["O", 0.5538, 0.6851, 0.6774], ["O", 0.1508, 0.4886, 0.6853], ["O", 0.9904, 0.9993, 0.6305], ["La", 0.2737, 0.238, 0.7258], ["O", 0.327, 0.94, 0.7884], ["O", 0.9979, 0.497, 0.6342], ["Dy", 0.9372, 0.6353, 0.8709], ["O", 0.1215, 0.2477, 0.9069], ["O", 0.1386, 0.7213, 0.7171], ["O", 0.5104, 0.6945, 0.906], ["O", 0.4762, 0.4346, 0.8157], ["O", 0.1553, 0.8498, 0.6325], ["Dy", 0.4796, 0.4079, 0.8648], ["O", 0.656, 0.1657, 0.8126], ["O", 0.2224, 0.4975, 0.7908], ["O", 0.6883, 0.4415, 0.7767], ["O", 0.5056, 0.0152, 0.6342], ["La", 0.1493, 0.5384, 0.7385], ["O", 0.8962, 0.3743, 0.7425], ["Dy", 0.4391, 0.5514, 0.7757], ["Dy", 0.0486, 0.3402, 0.8741], ["O", 0.6742, 0.6293, 0.8601], ["O", 0.1346, 0.3069, 0.965], ["O", 0.3375, 0.1704, 0.6343], ["Dy", 0.5504, 0.7526, 0.8567], ["La", 0.7907, 0.5385, 0.7324], ["La", 0.2755, 0.9511, 0.8645], ["Dy", 0.5461, 0.2242, 0.6672], ["O", 0.4319, 0.8617, 0.6952], ["Dy", 0.9548, 0.1285, 0.9375], ["La", 0.7305, 0.6446, 0.6583], ["La", 0.8802, 0.3826, 0.7977], ["O", 0.7171, 0.708, 0.7374], ["O", 0.6823, 0.8296, 0.6309], ["O", 0.5084, 0.0213, 0.9645], ["O", 0.1304, 0.9865, 0.7458], ["Dy", 0.5577, 0.9449, 0.791], ["O", 0.4878, 0.3978, 0.9117], ["O", 0.2842, 0.4286, 0.8586], ["O", 0.1119, 0.7663, 0.8354], ["O", 0.671, 0.3412, 0.9624], ["O", 0.4057, 0.7589, 0.7592], ["O", 0.6419, 0.4386, 0.6919], ["O", 0.8709, 0.8163, 0.7982], ["Dy", 0.9649, 0.3055, 0.6623], ["O", 0.2027, 0.8476, 0.965], ["O", 0.4665, 0.9895, 0.9007], ["O", 0.8212, 0.145, 0.6314], ["Dy", 0.8656, 0.4036, 0.9316], ["O", 0.3203, 0.2984, 0.7726], ["La", 0.4795, 0.2204, 0.7961], ["Dy", 0.4858, 0.8455, 0.9364], ["Dy", 0.2445, 0.7092, 0.807], ["O", 0.496, 0.5039, 0.9645], ["O", 0.3671, 0.5058, 0.7274], ["Dy", 0.5406, 0.7493, 0.7205], ["O", 0.817, 0.4847, 0.8345], ["O", 0.7304, 0.193, 0.6836], ["O", 0.7307, 0.9675, 0.8505], ["O", 0.3178, 0.1708, 0.9652], ["O", 0.3339, 0.6642, 0.6335], ["O", 0.0533, 0.641, 0.7788], ["Dy", 0.3476, 0.506, 0.6626], ["Dy", 0.6341, 0.9523, 0.6635], ["O", 0.1617, 0.3367, 0.6337], ["La", 0.3028, 0.4518, 0.9311], ["Dy", 0.0215, 0.7917, 0.9399], ["O", 0.0789, 0.8512, 0.8948]]}, "structure_after_r2scan": {"lattice_angstrom": [[9.228, 5.328, 0.0], [-9.228, 5.328, 0.0], [0.0, 0.0, 45.924]], "sites_fractional": [["Si", 0.0009, 0.4988, 0.5986], ["Si", 0.1672, 0.8346, 0.5973], ["Si", 0.9964, 0.0014, 0.5964], ["Si", 0.163, 0.3295, 0.598], ["Si", 0.3349, 0.6656, 0.5983], ["Si", 0.3337, 0.1657, 0.5988], ["Si", 0.4957, 0.4925, 0.5962], ["Si", 0.6704, 0.8321, 0.5967], ["Si", 0.5007, 0.001, 0.599], ["Si", 0.6657, 0.3345, 0.5974], ["Si", 0.8351, 0.6668, 0.5871], ["Si", 0.828, 0.1588, 0.5964], ["C", 0.1669, 0.6662, 0.5845], ["C", 0.3338, 0.9995, 0.5841], ["C", 0.1674, 0.1663, 0.5837], ["C", 0.3311, 0.498, 0.5837], ["C", 0.5012, 0.8331, 0.5845], ["C", 0.4985, 0.3299, 0.5829], ["C", 0.6646, 0.6623, 0.5825], ["C", 0.8315, 0.9972, 0.5816], ["C", 0.6651, 0.1671, 0.5836], ["C", 0.8354, 0.4991, 0.5831], ["C", 0.0013, 0.8351, 0.5824], ["C", 0.9971, 0.331, 0.584], ["Si", 0.1674, 0.6664, 0.5427], ["Si", 0.3342, 0.0002, 0.5427], ["Si", 0.1672, 0.1673, 0.5426], ["Si", 0.3322, 0.499, 0.5424], ["Si", 0.5001, 0.834, 0.5428], ["Si", 0.4986, 0.3313, 0.5422], ["Si", 0.6655, 0.6659, 0.5408], ["Si", 0.8329, 0.0001, 0.5416], ["Si", 0.6654, 0.1662, 0.5425], ["Si", 0.8338, 0.4988, 0.5411], ["Si", 0.0012, 0.8346, 0.5409], ["Si", 0.9999, 0.333, 0.5426], ["C", 0.1667, 0.5, 0.5283], ["C", 0.3333, 0.8333, 0.5283], ["C", 0.1667, 1.0, 0.5283], ["C", 0.3333, 0.3333, 0.5283], ["C", 0.5, 0.6667, 0.5283], ["C", 0.5, 0.1667, 0.5283], ["C", 0.6667, 0.5, 0.5283], ["C", 0.8333, 0.8333, 0.5283], ["C", 0.6667, 1.0, 0.5283], ["C", 0.8333, 0.3333, 0.5283], ["C", 0.0, 0.6667, 0.5283], ["C", 0.0, 0.1667, 0.5283], ["Si", 0.1667, 0.5, 0.4871], ["Si", 0.3333, 0.8333, 0.4871], ["Si", 0.1667, 1.0, 0.4871], ["Si", 0.3333, 0.3333, 0.4871], ["Si", 0.5, 0.6667, 0.4871], ["Si", 0.5, 0.1667, 0.4871], ["Si", 0.6667, 0.5, 0.4871], ["Si", 0.8333, 0.8333, 0.4871], ["Si", 0.6667, 1.0, 0.4871], ["Si", 0.8333, 0.3333, 0.4871], ["Si", 0.0, 0.6667, 0.4871], ["Si", 0.0, 0.1667, 0.4871], ["C", 0.1667, 0.6667, 0.4733], ["C", 0.3333, 0.0, 0.4733], ["C", 0.1667, 0.1667, 0.4733], ["C", 0.3333, 0.5, 0.4733], ["C", 0.5, 0.8333, 0.4733], ["C", 0.5, 0.3333, 0.4733], ["C", 0.6667, 0.6667, 0.4733], ["C", 0.8333, 0.0, 0.4733], ["C", 0.6667, 0.1667, 0.4733], ["C", 0.8333, 0.5, 0.4733], ["C", 0.0, 0.8333, 0.4733], ["C", 0.0, 0.3333, 0.4733], ["Si", 0.1667, 0.6667, 0.4322], ["Si", 0.3333, 0.0, 0.4322], ["Si", 0.1667, 0.1667, 0.4322], ["Si", 0.3333, 0.5, 0.4322], ["Si", 0.5, 0.8333, 0.4322], ["Si", 0.5, 0.3333, 0.4322], ["Si", 0.6667, 0.6667, 0.4322], ["Si", 0.8333, 0.0, 0.4322], ["Si", 0.6667, 0.1667, 0.4322], ["Si", 0.8333, 0.5, 0.4322], ["Si", 0.0, 0.8333, 0.4322], ["Si", 0.0, 0.3333, 0.4322], ["C", 1.0, 0.5, 0.4187], ["C", 0.1667, 0.8333, 0.4187], ["C", 0.0, 0.0, 0.4187], ["C", 0.1667, 0.3333, 0.4187], ["C", 0.3333, 0.6667, 0.4187], ["C", 0.3333, 0.1667, 0.4187], ["C", 0.5, 0.5, 0.4187], ["C", 0.6667, 0.8333, 0.4187], ["C", 0.5, 1.0, 0.4187], ["C", 0.6667, 0.3333, 0.4187], ["C", 0.8333, 0.6667, 0.4187], ["C", 0.8333, 0.1667, 0.4187], ["Si", 1.0, 0.5, 0.3774], ["Si", 0.1667, 0.8333, 0.3774], ["Si", 0.0, 0.0, 0.3774], ["Si", 0.1667, 0.3333, 0.3774], ["Si", 0.3333, 0.6667, 0.3774], ["Si", 0.3333, 0.1667, 0.3774], ["Si", 0.5, 0.5, 0.3774], ["Si", 0.6667, 0.8333, 0.3774], ["Si", 0.5, 1.0, 0.3774], ["Si", 0.6667, 0.3333, 0.3774], ["Si", 0.8333, 0.6667, 0.3774], ["Si", 0.8333, 0.1667, 0.3774], ["C", 0.1667, 0.6667, 0.3637], ["C", 0.3333, 0.0, 0.3637], ["C", 0.1667, 0.1667, 0.3637], ["C", 0.3333, 0.5, 0.3637], ["C", 0.5, 0.8333, 0.3637], ["C", 0.5, 0.3333, 0.3637], ["C", 0.6667, 0.6667, 0.3637], ["C", 0.8333, 0.0, 0.3637], ["C", 0.6667, 0.1667, 0.3637], ["C", 0.8333, 0.5, 0.3637], ["C", 0.0, 0.8333, 0.3637], ["C", 0.0, 0.3333, 0.3637], ["H", 0.1667, 0.6667, 0.3404], ["H", 0.3333, 0.0, 0.3404], ["H", 0.1667, 0.1667, 0.3404], ["H", 0.3333, 0.5, 0.3404], ["H", 0.5, 0.8333, 0.3404], ["H", 0.5, 0.3333, 0.3404], ["H", 0.6667, 0.6667, 0.3404], ["H", 0.8333, 0.0, 0.3404], ["H", 0.6667, 0.1667, 0.3404], ["H", 0.8333, 0.5, 0.3404], ["H", 0.0, 0.8333, 0.3404], ["H", 0.0, 0.3333, 0.3404], ["Si", 0.0025, 0.5091, 0.9997], ["Si", 0.1787, 0.8387, 0.0006], ["Si", 0.0026, 0.9928, 0.9992], ["Si", 0.1569, 0.3264, 0.0009], ["Si", 0.3316, 0.6625, 0.9988], ["Si", 0.3306, 0.1703, 0.001], ["Si", 0.4989, 0.5008, 0.0003], ["Si", 0.6697, 0.8372, 0.9977], ["Si", 0.5021, 0.0027, 0.0005], ["Si", 0.6661, 0.3343, 0.9989], ["Si", 0.8285, 0.6658, 0.0007], ["Si", 0.833, 0.174, 0.0001], ["C", 0.1708, 0.6689, 0.0138], ["C", 0.3378, 0.0063, 0.0144], ["C", 0.1622, 0.1633, 0.0143], ["C", 0.329, 0.4956, 0.013], ["C", 0.5001, 0.8325, 0.0123], ["C", 0.5012, 0.3355, 0.0135], ["C", 0.6648, 0.6699, 0.0136], ["C", 0.8367, 0.0035, 0.0117], ["C", 0.6665, 0.169, 0.0139], ["C", 0.8315, 0.5004, 0.0133], ["C", 0.0023, 0.8293, 0.0134], ["C", 0.9984, 0.3389, 0.0139], ["Si", 0.1675, 0.6667, 0.0547], ["Si", 0.3342, 0.0012, 0.055], ["Si", 0.1655, 0.1656, 0.055], ["Si", 0.3322, 0.4991, 0.0545], ["Si", 0.5, 0.8327, 0.0541], ["Si", 0.5006, 0.3337, 0.0546], ["Si", 0.6661, 0.6675, 0.0546], ["Si", 0.834, 0.0006, 0.0539], ["Si", 0.6666, 0.1674, 0.0548], ["Si", 0.8327, 0.4995, 0.0545], ["Si", 0.0006, 0.8325, 0.0546], ["Si", 0.9996, 0.3347, 0.0548], ["C", 0.1667, 0.5, 0.0684], ["C", 0.3333, 0.8333, 0.0684], ["C", 0.1667, 1.0, 0.0684], ["C", 0.3333, 0.3333, 0.0684], ["C", 0.5, 0.6667, 0.0684], ["C", 0.5, 0.1667, 0.0684], ["C", 0.6667, 0.5, 0.0684], ["C", 0.8333, 0.8333, 0.0684], ["C", 0.6667, 1.0, 0.0684], ["C", 0.8333, 0.3333, 0.0684], ["C", 0.0, 0.6667, 0.0684], ["C", 0.0, 0.1667, 0.0684], ["Si", 0.1667, 0.5, 0.1097], ["Si", 0.3333, 0.8333, 0.1097], ["Si", 0.1667, 1.0, 0.1097], ["Si", 0.3333, 0.3333, 0.1097], ["Si", 0.5, 0.6667, 0.1097], ["Si", 0.5, 0.1667, 0.1097], ["Si", 0.6667, 0.5, 0.1097], ["Si", 0.8333, 0.8333, 0.1097], ["Si", 0.6667, 1.0, 0.1097], ["Si", 0.8333, 0.3333, 0.1097], ["Si", 0.0, 0.6667, 0.1097], ["Si", 0.0, 0.1667, 0.1097], ["C", 0.1667, 0.6667, 0.1234], ["C", 0.3333, 0.0, 0.1234], ["C", 0.1667, 0.1667, 0.1234], ["C", 0.3333, 0.5, 0.1234], ["C", 0.5, 0.8333, 0.1234], ["C", 0.5, 0.3333, 0.1234], ["C", 0.6667, 0.6667, 0.1234], ["C", 0.8333, 0.0, 0.1234], ["C", 0.6667, 0.1667, 0.1234], ["C", 0.8333, 0.5, 0.1234], ["C", 0.0, 0.8333, 0.1234], ["C", 0.0, 0.3333, 0.1234], ["Si", 0.1667, 0.6667, 0.1645], ["Si", 0.3333, 0.0, 0.1645], ["Si", 0.1667, 0.1667, 0.1645], ["Si", 0.3333, 0.5, 0.1645], ["Si", 0.5, 0.8333, 0.1645], ["Si", 0.5, 0.3333, 0.1645], ["Si", 0.6667, 0.6667, 0.1645], ["Si", 0.8333, 0.0, 0.1645], ["Si", 0.6667, 0.1667, 0.1645], ["Si", 0.8333, 0.5, 0.1645], ["Si", 0.0, 0.8333, 0.1645], ["Si", 0.0, 0.3333, 0.1645], ["C", 1.0, 0.5, 0.1781], ["C", 0.1667, 0.8333, 0.1781], ["C", 0.0, 0.0, 0.1781], ["C", 0.1667, 0.3333, 0.1781], ["C", 0.3333, 0.6667, 0.1781], ["C", 0.3333, 0.1667, 0.1781], ["C", 0.5, 0.5, 0.1781], ["C", 0.6667, 0.8333, 0.1781], ["C", 0.5, 1.0, 0.1781], ["C", 0.6667, 0.3333, 0.1781], ["C", 0.8333, 0.6667, 0.1781], ["C", 0.8333, 0.1667, 0.1781], ["Si", 1.0, 0.5, 0.2193], ["Si", 0.1667, 0.8333, 0.2193], ["Si", 0.0, 0.0, 0.2193], ["Si", 0.1667, 0.3333, 0.2193], ["Si", 0.3333, 0.6667, 0.2193], ["Si", 0.3333, 0.1667, 0.2193], ["Si", 0.5, 0.5, 0.2193], ["Si", 0.6667, 0.8333, 0.2193], ["Si", 0.5, 1.0, 0.2193], ["Si", 0.6667, 0.3333, 0.2193], ["Si", 0.8333, 0.6667, 0.2193], ["Si", 0.8333, 0.1667, 0.2193], ["C", 0.1667, 0.6667, 0.233], ["C", 0.3333, 0.0, 0.233], ["C", 0.1667, 0.1667, 0.233], ["C", 0.3333, 0.5, 0.233], ["C", 0.5, 0.8333, 0.233], ["C", 0.5, 0.3333, 0.233], ["C", 0.6667, 0.6667, 0.233], ["C", 0.8333, 0.0, 0.233], ["C", 0.6667, 0.1667, 0.233], ["C", 0.8333, 0.5, 0.233], ["C", 0.0, 0.8333, 0.233], ["C", 0.0, 0.3333, 0.233], ["H", 0.1667, 0.6667, 0.2563], ["H", 0.3333, 0.0, 0.2563], ["H", 0.1667, 0.1667, 0.2563], ["H", 0.3333, 0.5, 0.2563], ["H", 0.5, 0.8333, 0.2563], ["H", 0.5, 0.3333, 0.2563], ["H", 0.6667, 0.6667, 0.2563], ["H", 0.8333, 0.0, 0.2563], ["H", 0.6667, 0.1667, 0.2563], ["H", 0.8333, 0.5, 0.2563], ["H", 0.0, 0.8333, 0.2563], ["H", 0.0, 0.3333, 0.2563], ["La", 0.1848, 0.7071, 0.6695], ["O", 0.1183, 0.0427, 0.8166], ["Dy", 0.0928, 0.8524, 0.7901], ["O", 0.9836, 0.2264, 0.8282], ["O", 0.4545, 0.1653, 0.8529], ["O", 0.7881, 0.017, 0.7734], ["Dy", 0.3327, 0.9094, 0.7324], ["O", 0.3327, 0.6519, 0.9627], ["O", 0.6754, 0.3576, 0.6323], ["O", 0.8275, 0.5482, 0.9139], ["Dy", 0.7171, 0.5687, 0.8149], ["La", 0.6515, 0.0949, 0.8641], ["O", 0.7456, 0.9353, 0.7071], ["O", 0.8356, 0.194, 0.9644], ["Dy", 0.6533, 0.5861, 0.9295], ["Dy", 0.1388, 0.0095, 0.6619], ["O", 0.4979, 0.491, 0.6314], ["O", 0.5732, 0.704, 0.8073], ["O", 0.0773, 0.1147, 0.698], ["La", 0.4578, 0.153, 0.9349], ["O", 0.4297, 0.8279, 0.8394], ["Dy", 0.2109, 0.2789, 0.816], ["O", 0.8167, 0.6667, 0.9651], ["Dy", 0.7513, 0.1187, 0.7316], ["O", 0.9539, 0.7915, 0.683], ["O", 0.5502, 0.0638, 0.7517], ["Dy", 0.9261, 0.8966, 0.7208], ["O", 0.0037, 0.9701, 0.9634], ["O", 0.8296, 0.1889, 0.9017], ["O", 0.0053, 0.5332, 0.964], ["Dy", 0.8797, 0.9795, 0.8144], ["O", 0.3428, 0.0682, 0.6956], ["O", 0.0366, 0.485, 0.8933], ["O", 0.6755, 0.8456, 0.9614], ["O", 0.5542, 0.6607, 0.6784], ["O", 0.1462, 0.475, 0.6856], ["O", 0.9907, 0.9961, 0.631], ["La", 0.2829, 0.2173, 0.7254], ["O", 0.3288, 0.9104, 0.7893], ["O", 0.9946, 0.4957, 0.6345], ["Dy", 0.9421, 0.6012, 0.872], ["O", 0.1138, 0.2215, 0.909], ["O", 0.1386, 0.7008, 0.7185], ["O", 0.5154, 0.6735, 0.9065], ["O", 0.4733, 0.404, 0.8165], ["O", 0.1556, 0.8411, 0.6326], ["Dy", 0.473, 0.3733, 0.8652], ["O", 0.655, 0.133, 0.813], ["O", 0.222, 0.4668, 0.7916], ["O", 0.6883, 0.4103, 0.7774], ["O", 0.5075, 0.0081, 0.6348], ["La", 0.1539, 0.5166, 0.7386], ["O", 0.9011, 0.3446, 0.7435], ["Dy", 0.4381, 0.5215, 0.7765], ["Dy", 0.0413, 0.3035, 0.875], ["O", 0.6698, 0.5917, 0.8611], ["O", 0.1273, 0.3011, 0.9655], ["O", 0.3381, 0.1648, 0.6346], ["Dy", 0.5561, 0.7243, 0.8571], ["La", 0.7914, 0.5077, 0.7333], ["La", 0.2757, 0.9181, 0.8648], ["Dy", 0.5452, 0.2037, 0.6666], ["O", 0.434, 0.8352, 0.6963], ["Dy", 0.9453, 0.1063, 0.9397], ["La", 0.7221, 0.6166, 0.6593], ["La", 0.8812, 0.3481, 0.7981], ["O", 0.7302, 0.6859, 0.7361], ["O", 0.6814, 0.8174, 0.6314], ["O", 0.5091, 0.0077, 0.9648], ["O", 0.1347, 0.9579, 0.7463], ["Dy", 0.5602, 0.9145, 0.791], ["O", 0.4822, 0.3709, 0.9123], ["O", 0.2759, 0.3878, 0.8593], ["O", 0.1144, 0.7294, 0.8365], ["O", 0.6658, 0.3314, 0.9624], ["O", 0.4067, 0.7275, 0.7602], ["O", 0.6399, 0.4142, 0.6925], ["O", 0.8733, 0.7804, 0.8013], ["Dy", 0.9567, 0.3039, 0.6607], ["O", 0.2063, 0.8504, 0.9655], ["O", 0.4662, 0.9664, 0.9008], ["O", 0.8168, 0.1372, 0.6314], ["Dy", 0.8634, 0.3773, 0.9331], ["O", 0.3205, 0.2701, 0.7728], ["La", 0.4776, 0.1879, 0.797], ["Dy", 0.4923, 0.8291, 0.9368], ["Dy", 0.2472, 0.6802, 0.8074], ["O", 0.4974, 0.5036, 0.9647], ["O", 0.3709, 0.4824, 0.728], ["Dy", 0.5484, 0.7265, 0.7214], ["O", 0.8185, 0.4478, 0.8359], ["O", 0.7279, 0.1731, 0.6844], ["O", 0.7369, 0.9364, 0.8521], ["O", 0.322, 0.1789, 0.9657], ["O", 0.3339, 0.66, 0.6343], ["O", 0.0546, 0.6125, 0.7797], ["Dy", 0.3424, 0.4967, 0.662], ["Dy", 0.6325, 0.935, 0.6641], ["O", 0.1562, 0.3308, 0.6339], ["La", 0.3003, 0.4303, 0.9317], ["Dy", 0.019, 0.7545, 0.941], ["O", 0.0827, 0.815, 0.8957]]}, "definitions": "The barrier for holes is the channel's valence edge less the insulator's, and that for electrons is the insulator's conduction edge less the channel's. By our own rule, the glass's valence edge passes over one filled level for every 20 anions, which in oxides usually puts it 0.2 to 0.7 eV under the highest, and with nitrogen can put it further. Its conduction edge passes over up to as many empty levels that are spread over fewer than ten atoms.", "notes_on_the_results": {"caveats": ["Half or more of this design's stacks partly crystallised, so its mean barriers aren't those of a wholly amorphous insulator."]}, "run_times": ["r²SCAN and HSE06 on the channel's crystal in our DFT code (8 atoms): 8 s on 16 vCPUs (Intel Xeon).", "melt, quench and vibrations of the glass with PET-MAD, 6 runs (100 atoms): 828 to 2,396 s each on 4 vCPUs (AMD EPYC, Intel Xeon).", "r²SCAN relaxation of the glass in our DFT code, 6 runs (100 atoms): 415 to 586 s each on 16 vCPUs (AMD EPYC, Intel Xeon).", "levels of the glass in our DFT code, once with HSE06 and twice with dielectric-dependent PBE0, 6 runs (100 atoms): 268 to 704 s each on 16 vCPUs (AMD EPYC, Intel Xeon).", "melt and quench of the insulator on the channel with PET-MAD, 10 runs (270 atoms): 791 to 1,910 s each on 16 vCPUs (AMD EPYC, Intel Xeon).", "r²SCAN relaxation of the stack in our DFT code, 10 runs (366 atoms): 298 to 486 s each on 16 vCPUs (AMD EPYC, Intel Xeon)."]}